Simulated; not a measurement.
{"formula": "Sr3Fe2ZrO9", "space_group": "P-3m1", "property": "band gap", "method": {"name": "HSE06, without phonons or spin–orbit coupling", "program": "dft", "known_error": "In our tests HSE06 and r²SCAN disagreed on which magnets are half-metals, as on Co₂MnSi and Co₂FeSi, and we have no test of one spin's gap against measurement."}, "notes": ["HSE06 exaggerates a metal's splitting of the spins, and can make a half-metal of one that really has no such gap, or no moments.", "The calculation keeps the crystal's symmetry, so it could miss a gap that needs orbitals or charges to order, or atoms to pair.", "The remaining notes are on the crystal's structure and ground state.", "r²SCAN+U can choose the wrong magnetic order, or give one to a crystal that really has none."], "caution": "The crystal's structure or ground state is in some doubt; see the notes after the results.", "values": {"band_gap_eV": 0.0, "gap_of_one_spin_eV": 2.54, "sizes_of_the_largest_moments_within_atomic_spheres_μB": {"Fe": 3.52}}, "structure": {"cell": {"a": 5.574, "c": 6.845}, "sites": [["Sr", "1a", 0, 0, 0], ["Sr", "2d", "1/3", "2/3", 0.3203], ["Fe", "2d", "1/3", "2/3", 0.8379], ["Zr", "1b", 0, 0, 0.5], ["O", "3e", 0.5, 0, 0], ["O", "6i", 0.1719, 0.8281, 0.6766]], "relaxed_in": "r²SCAN+U (U = 2.5 eV on Fe)", "starting_structure": "a calculated one from the Alexandria database"}, "ground_state": {"method": "r²SCAN+U", "program": "dft", "energy_above_hull_meV_per_atom": 29, "band_gap_eV": 0.0, "magnetic_order": "ferromagnetic"}, "notes_on_the_results": {"notes": ["The valence and conduction bands overlap, by at least 0.51 eV.", "It is a half-metal in HSE06: the minority spin has a gap of 2.54 eV, with the Fermi level about 0.8 eV above the gap's lower edge.", "In r²SCAN+U it is a half-metal too.", "The remaining notes are on the crystal's structure and ground state.", "The Fe ions lie on a symmetry axis and, by a rough count from the net moment, may have their d level partly filled, and no run started from a Jahn–Teller distortion that alternates from ion to ion. So r²SCAN+U could have missed a gap that needs such a distortion, or an order of the orbitals or charges.", "The crystal comes out as a metal with its U, which suits insulators: a U favours moments, and an order of charges or orbitals that would open a gap can be missed."]}, "run_times": {"this_property": ["HSE06 single point with band energies, 2 runs (15 atoms, 100 k-points, bands at 9 k-points, spin-polarised): 5.2 to 6.7 min each on 16 vCPUs (AMD EPYC).", "PBEsol+U single point, 6 runs (15 atoms, 18 k-points, spin-polarised): 6 to 15 s each on 4 vCPUs (AMD EPYC), summing to 66 s.", "PBEsol+U search for the lowest filling of the orbitals (15 atoms, 18 k-points, spin-polarised, light settings): 55 s on 4 vCPUs (AMD EPYC).", "Together these used 3.3 vCPU-hours."]}}